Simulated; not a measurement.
{"formula": "K3B6O10Br", "space_group": "R3m", "property": "relaxed structure and ground state", "method": {"name": "r²SCAN", "program": "dft", "in_general": "The crystal is relaxed with density functional theory in a plane-wave PAW code, using r²SCAN, a meta-GGA functional, with spin. DFT starts from a learned potential's guess (PET-MAD or PET-OMat) where that lies near the starting structure, and from the starting structure too where the guess goes far. A few collinear magnetic orders are tried wherever a moment survives, and the relaxation keeps the starting symmetry unless such an order lowers it. All this is at 0 K, for perfectly ordered crystals, without zero-point energy, spin–orbit coupling, a Hubbard U or long-range dispersion forces."}, "values": {"volume_Å3_per_atom": 13.08, "density_g_per_cm3": 2.68, "formation_energy_eV_per_atom": -2.539, "cohesive_energy_eV_per_atom": 6.01, "band_gap_eV": 5.93, "least_direct_gap_eV": 5.93, "magnetic_order": "none"}, "structure": {"cell": {"a": 10.114, "c": 8.859}, "sites": [["K", "9b", 0.1527, 0.8473, 0], ["B", "9b", 0.1501, 0.8499, 0.5538], ["B", "9b", 0.2461, 0.7539, 0.3359], ["O", "3a", 0, 0, 0.6624], ["O", "9b", 0.2222, 0.7778, 0.4928], ["O", "18c", 0.1002, 0.4328, 0.2572], ["Br", "3a", 0, 0, 0.2205]], "relaxed_in": "r²SCAN", "starting_structure": "a measured one from the Crystallography Open Database", "before_relaxation": {"space_group": "R3m", "cell": {"a": 10.125, "c": 8.869}, "sites": [["K", "9b", 0.1531, 0.8469, 0], ["B", "9b", 0.1499, 0.8501, 0.5553], ["B", "9b", 0.2463, 0.7537, 0.3378], ["O", "3a", 0, 0, 0.6652], ["O", "9b", 0.2218, 0.7782, 0.4939], ["O", "18c", 0.1006, 0.4331, 0.2584], ["Br", "3a", 0, 0, 0.2214]]}}, "measured": ["Measured at an unlisted temperature: a = 10.125 Å and c = 8.869 Å (Xia et al., Journal of Applied Crystallography, 2016; COD 2300613). The relaxed volume is 0.3% smaller. In the measured cell, the relaxed fractional coordinates put every atom within 0.02 Å of its measured place."], "notes_on_the_results": {"notes": ["Relaxed K₃B₆O₁₀Br: space group R3m, 20 atoms in the primitive cell, 13.08 Å³ per atom, 2.68 g/cm³", "Neighbours: K has 6 O (2 at 2.79, 2 at 2.80 and 2 at 2.85 Å) and 2 Br at 3.31 and 3.32 Å. B1 has 3 O (2 at 1.36 and 1 at 1.37 Å). B2 has 4 O (1 at 1.45, 2 at 1.46 and 1 at 1.53 Å). O1 has 3 B at 1.53 Å. O2 and O3 have 2 B at 1.36 to 1.46 Å (125 to 130° apart) and 2 K at 2.79 to 2.85 Å. Br has 6 K (3 at 3.31 and 3 at 3.32 Å). The shortest K–B distance is 3.14 Å.", "Formation energy: −2.539 eV per atom, from bcc K (space group Im-3m), α-rhombohedral B (space group R-3m), O₂ molecules and solid Br₂ (space group Cmce).", "Magnetism: no moments survive from a start with parallel spins.", "Band gap (r²SCAN): 5.93 eV, direct, at Γ."]}, "run_times": {"this_calculation": ["r²SCAN single point, 2 runs (20 atoms): 13 s (160 k-points) and 19 s (54 k-points, spin-polarised) on 4 vCPUs (AMD EPYC).", "r²SCAN relaxation (20 atoms, 54 k-points, 5 steps): 6 s on 16 vCPUs (AMD EPYC).", "r²SCAN single point with band energies (20 atoms, 54 k-points, bands at 39 k-points): 10 s on 16 vCPUs (AMD EPYC).", "r²SCAN single point with band energies (20 atoms, 54 k-points, bands at 3 k-points): 14 s on 4 vCPUs (AMD EPYC).", "Together these used 7.3 vCPU-minutes."]}}